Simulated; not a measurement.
{"formula": "Pd2Cu3Ga8", "space_group": "Cmmm", "property": "orbital make-up of the electronic states", "method": {"name": "r²SCAN, with Löwdin's projections of the states", "program": "our DFT code", "known_error": "In our tests on 61 crystals, our DFT code and VASP agreed within 0.05 eV on a centre and 1 point on a share nine times in ten, but another choice of orbitals often changes a share by 10 to 60% of itself, and typically moves a centre by 0.1 eV, or by 0.3 for an early metal's d and 0.7 for a metal's p."}, "notes": ["Our DFT code projects the states on free atoms' orbitals, made orthogonal by Löwdin's method, and our own script averages over energy, so counts and shares are approximate.", "A shell's centre is the mean energy of the middle 80% of its filled states, over all its element's atoms, and its marks are the means around their 10% and 90% points. Its count includes its share of the bonds, so a formally empty shell has one too.", "Energies are from the Fermi level, and states are counted down to −12 eV, or −17 for Ga 4s and Ga 4p. A shell may have gaps between its marks, so its centre is a mean and needn't be a level. Weight in a distant band can pull a mark far out, and the centre too.", "Densities of states are of both spins, and are converged to about 5%, except beside narrow peaks and in dips. Those at the Fermi level are averaged over about 0.1 eV, so beside a steep edge they take in its tail.", "The rest of the states lies in shells that aren't named, such as most elements' outer s, or in no orbital, as between the atoms. Most metals' empty p shells aren't projected on, so their neighbours' counts and shares take in part of that weight."], "structure": {"cell": {"a": 8.138, "b": 12.735, "c": 3.948}, "sites": [["Pd", "4i", 0, 0.2668, 0], ["Cu", "2a", 0, 0, 0], ["Cu", "4h", 0.2285, 0, 0.5], ["Ga", "4j", 0, 0.1388, 0.5], ["Ga", "4j", 0, 0.3961, 0.5], ["Ga", "8p", 0.2428, 0.1286, 0]], "relaxed_in": "r²SCAN", "starting_structure": "a calculated one from the Alexandria database"}, "values": {"filled_shells": {"Pd 4d": {"electrons_per_atom": 9.2, "centre_eV": -4.06, "lower_mark_eV": -5.7, "upper_mark_eV": -2.4}, "Cu 3d": {"electrons_per_atom": 9.7, "centre_eV": -3.82, "lower_mark_eV": -4.9, "upper_mark_eV": -2.8}, "Ga 4s": {"electrons_per_atom": 1.1, "centre_eV": -6.74, "lower_mark_eV": -9.9, "upper_mark_eV": -1.6}, "Ga 4p": {"electrons_per_atom": 2.1, "centre_eV": -3.93, "lower_mark_eV": -8.6, "upper_mark_eV": -0.7}}, "states_at_the_fermi_level_per_eV_per_atom": 0.3, "mean_states_per_eV_per_atom_in_ranges_from_the_fermi_level": {"−1.5 to 0 eV": 0.33, "−0.3 to 0 eV": 0.3, "0 to 0.3 eV": 0.3, "0 to 1.5 eV": 0.28}, "shares_at_the_fermi_level_percent": {"Ga 4p": 58, "Ga 4s": 18, "Pd 4d": 9, "Cu 3d": 8, "the rest": 7}, "states_at_the_fermi_level_per_eV_per_atom_of_its_element": {"Pd 4d": 0.17, "Cu 3d": 0.11, "Ga 4s": 0.09, "Ga 4p": 0.29}}, "ground_state": {"method": "r²SCAN", "program": "our DFT code", "energy_above_hull_meV_per_atom": 45, "magnetic_order": "none"}, "notes_on_the_results": {"notes": ["Within 1.5 eV of the Fermi level the density of states, per eV and atom and averaged over about 0.1 eV, is highest (0.36) at the lower end of that range. Within 1.5 eV of the Fermi level it is lowest (0.25) at +0.55 eV.", "The remaining notes are on the crystal's structure and ground state.", "The crystal's relaxation began in space group P2/m with 13 atoms in the primitive cell, and ended within 0.03 Å of the higher symmetry of space group Cmmm."]}, "run_times": {"this_property": ["Our DFT code, r²SCAN single point with density of states (13 atoms, 225 k-points, 1,700-point k-mesh for the density of states): 39 s on 16 vCPUs (AMD EPYC)."]}}